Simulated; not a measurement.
{"formula": "Pb3TeO4I2", "space_group": "Amm2", "property": "band gap under pressure", "method": {"name": "r²SCAN, from cells of slightly less and more volume with the shape and atoms relaxed, at 0 K", "program": "dft", "known_error": "In our tests of r²SCAN on nine mostly stiff crystals without moments, the gap's dE/d ln V was on average 1.0 eV from the measured one and its dE/dP 7 meV per GPa, though a soft crystal's error per GPa can be many times that."}, "notes": ["The slopes leave out spin–orbit coupling, which can change them.", "The remaining notes are on the crystal's structure and ground state.", "The gap in r²SCAN is typically 20 to 30% too narrow, by our tests.", "With spin–orbit coupling a gap in r²SCAN is usually too narrow, so it needn't be nearer the real one than the gap without."], "caution": "Some of these results are doubtful; see the notes after them.", "values": {"gap_slope_with_pressure_meV_per_GPa": null, "gap_slope_with_log_volume_eV": null, "least_direct_gap_slope_with_log_volume_eV": 0.46, "hydrostatic_bulk_modulus_GPa": 40.9}, "structure": {"cell": {"a": 5.73, "b": 5.75, "c": 13.813}, "sites": [["Pb", "2a", 0, 0, 0], ["Pb", "2a", 0, 0, 0.3099], ["Pb", "2b", 0.5, 0, 0.5025], ["Te", "2b", 0.5, 0, 0.8463], ["I", "2a", 0, 0, 0.6542], ["I", "2b", 0.5, 0, 0.1651], ["O", "8f", 0.2712, 0.2274, 0.9036]], "relaxed_in": "r²SCAN", "starting_structure": "a calculated one, made by putting other elements into a structure from the Materials Project or the Crystallography Open Database and relaxing it with the learned potential PET-OMat"}, "ground_state": {"method": "r²SCAN", "program": "dft", "energy_above_hull_meV_per_atom": 0, "band_gap_eV": 2.16, "band_gap_with_spin_orbit_eV": 1.72, "magnetic_order": "none"}, "notes_on_the_results": {"notes": ["With 2% less and more volume (steps of 0.02 in ln V), and the shape and atoms relaxed, the pressure changes by +0.86 and −0.78 GPa, which is a bulk modulus of 40.9 GPa. Each 1% of volume changes a by 0.16%, b by 0.19% and c by 0.65%.", "The r²SCAN gap changes by −14 meV when squeezed and by −62 meV when stretched. Those make no single slope, as the top of the valence bands moves to another k-point when squeezed. The squeezed side alone gives a dE/d ln V of 0.72 eV and the stretched side −3.11, and neither counts as a result.", "The least direct gap changes by −12 meV when squeezed and by +7 meV when stretched, so its dE/d ln V is 0.46 eV and its dE/dP is −11.3 meV per GPa. The two sides differ, so that slope is rough.", "A slope of under 1 eV in the volume is within the method's error, so even its sign is unsure."]}, "run_times": {"this_property": ["r²SCAN relaxation in a fixed cell, 6 runs (10 atoms, 200 k-points): from 7 s (3 steps) to 84 s (5 steps) on 16 vCPUs, summing to 2.6 min.", "r²SCAN single point with band energies, 3 runs (10 atoms, bands at 36 k-points): from 14 s (36 k-points) to 44 s (48 k-points) on 4 vCPUs (Intel Xeon), summing to 99 s.", "Together these used 48 vCPU-minutes."]}}